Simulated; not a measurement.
{"formula": "RbTl2CrBr6", "space_group": "R-3", "property": "effective masses", "method": {"name": "r²SCAN+U+rVV10 without spin–orbit coupling or phonons, as the bare bands' conductivity masses, averaged over each edge's carriers at 300 K", "program": "The DFT code and BoltzTraP2 26.3.1", "known_error": "We have no test on magnets, whose masses depend strongly on the functional and the U."}, "notes": ["A carrier's mass is the harmonic mean over directions.", "The distance to the next band is the least at one k-point, among the states within 0.1 eV of the edge.", "A density-of-states mass is that of one band with both spins which would hold as many carriers.", "Spin–orbit coupling on its heavy atoms can change the masses markedly.", "The moments are held in their order, which a real crystal may have lost at 300 K. Another order, even of nearly the same energy, can halve or double a heavy mass.", "These masses can depend strongly on the U, and with the same U two codes differed by a quarter in one of our tests. Real carriers in such a crystal may hop as small polarons, which are left out.", "Coordinates of k are in the reciprocal axes of the conventional cell.", "The remaining notes are on the crystal's structure and ground state.", "In our tests on five chlorides and bromides, the gap in r²SCAN with a U was up to 1.5 eV too narrow.", "r²SCAN+U+rVV10 can choose the wrong magnetic order, or give one to a crystal that really has none."], "caution": "The crystal's structure or ground state is in some doubt; see the notes after the results.", "values": {"electron_mass_mₑ": 2.6, "electron_masses_by_direction_mₑ": {"in the ab plane": 2.6, "along c": 2.5}, "electron_density_of_states_mass_mₑ": 2.8, "effective_density_of_conduction_states_at_300_K_per_cm3": 1.2e+20, "conduction_bottom_at": "zone-boundary point k = (0, 0.5, 1)", "distance_to_the_next_conduction_band_of_its_spin_eV": 0.09, "distance_to_the_conduction_bottom_of_the_other_spin_eV": 1.46, "hole_mass_mₑ": 1.5, "hole_masses_by_direction_mₑ": {"in the ab plane": 1.2, "along c": 2.5}, "hole_density_of_states_mass_mₑ": 0.93, "effective_density_of_valence_states_at_300_K_per_cm3": 2.3e+19, "valence_top_at": "zone-boundary point k = (0, 0, 1.5)", "distance_to_the_next_valence_band_of_its_spin_eV": 0.31, "distance_to_the_valence_top_of_the_other_spin_eV": 0.2}, "structure": {"cell": {"a": 8.28, "c": 16.943}, "sites": [["Rb", "3a", 0, 0, 0], ["Tl", "6c", 0, 0, 0.2626], ["Cr", "3b", 0, 0, 0.5], ["Br", "18f", 0.0343, 0.2643, 0.5855]], "relaxed_in": "r²SCAN+U+rVV10 (U = 1 eV on Cr)", "starting_structure": "a calculated one from the Alexandria database"}, "ground_state": {"method": "r²SCAN+U+rVV10", "program": "dft", "energy_above_hull_meV_per_atom": 54, "magnetic_order": "ferromagnetic"}, "notes_on_the_results": {"notes": ["The remaining notes are on the crystal's structure and ground state.", "The crystal's relaxation moved far from the starting structure.", "The crystal's relaxation began in space group R3 with 10 atoms in the primitive cell, and ended within 0.03 Å of the higher symmetry of space group R-3.", "The spins lie 7.4 Å or more apart and hardly couple, so they would be paramagnetic at all but the lowest temperatures."]}, "run_times": {"this_property": ["r²SCAN+U+rVV10 single point with band energies, 5 runs (10 atoms, 256 k-points, spin-polarised): from 20 s (bands at 30 k-points) to 68 s (bands at 320 k-points) on 16 vCPUs (Intel Xeon), summing to 3.8 min.", "BoltzTraP2, band interpolation and Boltzmann transport (10 atoms, 6 bands, 410 irreducible k-points): 5 s on 4 vCPUs (AMD EPYC).", "Together these used 61 vCPU-minutes."]}}